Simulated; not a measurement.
{"fragment": "Hf(CH3OH)(MeCp)2(NH)", "formula": "HfC13H19NO", "abbreviations": {"MeCp": "methylcyclopentadienyl, C6H7"}, "face": "HfN(100)", "about": "Part of a network of reactions for the thermal atomic layer deposition of HfN on itself. The slab was cut from the crystal at rev-vdW-DF2's lattice (a = 4.529 Å), and is 6.9 Å thick, with its lowest 50% of atoms held and Hf and N outermost. In rev-vdW-DF2 it had the lowest surface energy of 6 endings with the film's own formula, of 6 low-index faces that aren't polar, each in its smallest cell. In rev-vdW-DF2's tests of this slab with Cl, CO and an adatom, a finer k-mesh than the energies' moved an energy of adsorption by up to 0.02 eV (1.1%), a wider cell (where the site was the same) by 0.01 eV (0.6%), and more held layers by 0.07 eV (3.0%), where the percentages are of those energies' mean size. Its low work function can bring the program's warning of density in the vacuum, but 7.5 Å more vacuum moved the energies of NH₃, NH₂ and Br by at most 0.001 eV (0.1% of their binding). Vibrations are taken on a rigid slab, so by the reduced mass the stretch of a bond to one of its N, other than H's, can be a quarter or more too low.", "method": "Plane-wave PAW DFT. rev-vdW-DF2 made the structures and vibrations, from starts that learned potentials proposed, and r²SCAN+rVV10, optB88-vdW and RPBE are single points on those structures. optB88-vdW is close kin to rev-vdW-DF2, so their agreement shows little, and RPBE has no dispersion, so it binds large fragments too weakly. A star marks what is adsorbed. Each fragment is alone in its cell on a clean face, where a film that grows is crowded and rough. Energies are electronic, with no zero-point energy unless they say so. The slab is Hf60N60, with its lowest 60 atoms held, in a cell of 1.54 nm² by 27.5 Å, with a dipole correction. Its k-mesh is 2×2 shifted for structures and 3×3 shifted for energies, which are extrapolated from a Gaussian smearing of 0.2 eV. Each energy had a search for lower electronic states. rev-vdW-DF2's also tested for a magnet, and the other methods have spin only where it found one. Free molecules and solids were relaxed in rev-vdW-DF2 too, in cells and meshes of their own, and each method has one cutoff for them and the slab. Atoms count as bonded within 1.22 times the sum of their covalent radii plus 0.1 Å, and hollows of different stacking aren't told apart. Wavenumbers are with the slab held still, so by the reduced mass the stretch of a bond to one of its atoms is too low, by up to about half where that atom is much the lighter.", "search": "The learned potential PET-MAD relaxed 112 starts, which were made by docking it at random sites. It then tried 96 changes to the lowest. Another learned potential relaxed 144 more starts. DFT relaxed 5 of the proposed structures.", "known_errors": ["Against 9 binding energies of H, O and small molecules on Ru, Rh and Ir, derived from measurements, the mean absolute error was 0.33 eV (29% of the mean size) in rev-vdW-DF2, 0.49 (43%) in r²SCAN+rVV10, 0.33 (29%) in optB88-vdW and 0.29 (25%) in RPBE. In rev-vdW-DF2, all of them were too strong. RPBE's error is mostly that of NH₃ and two alkanes, which it binds too weakly or not at all. In rev-vdW-DF2, 7 differences between them of over 0.2 eV (0.61 on average) were 25% off, and 100% had the right sign. So rev-vdW-DF2 missed our pass mark (0.2 eV and 25%, with differences under 50% off and 85% right in sign). Trends between faces are barely tested. No measured case had a halogen, a precursor or a large ligand, or was on Mo or a compound.", "In all 26 whole reactions that were checked against tabulated enthalpies (of metal halides, carbonyls and RuO₄), all four methods put the way from the gaseous precursor to the film too far uphill, by a mean 1.6 to 1.9 eV a molecule (47% to 57% of the mean size). Their spread doesn't show this error, and how it's shared among the steps is unknown.", "A random 75 early fragments were searched again, about three times as hard and from another seed. In rev-vdW-DF2 that found a state over 0.1 eV lower (3% of a mean formation energy) in 6 of them, by at most 0.8 eV. The larger ones among them had had about 50 to 65 starts on PET-MAD, where later ones have 112."], "first_starts_that_became_something_else_on_PET-MAD": {"Hf(MeCp)2(NH2)* + CH3O*": 8, "Hf(MeCp)2(NH)* + CH3OH*": 8, "Hf(MeCpH)(CH3O)(MeCp)(NH)*": 2, "HfH(cyclo[C(CH3)CHCCHCH])(MeCp)(NH)* + CH3OH*": 1, "others": 2}, "formation_energy_eV": {"reaction": "Hf(solid) + 13 CH4(g) + H2O(g) + NH3(g) → Hf(CH3OH)(MeCp)2(NH)* + 19 H2(g)", "rev-vdW-DF2": 9.31, "r²SCAN+rVV10": 10.06, "optB88-vdW": 8.72, "RPBE": 14.46, "range": "5.74 eV, 54% of their mean size (1.34 eV without RPBE)", "signs": "agree"}, "in_rev-vdW-DF2": {"bonded": "Hf to 4 Hf and 1 N; C to 1 Hf (×2); H to 1 Hf; C to 2 Hf; O to 1 Hf; N to 1 Hf", "bonds_to_the_slab_Å": {"Hf1–N(s)": [2.36], "Hf1–Hf(s)": [3.16, 3.24, 3.28, 3.63], "C7–Hf(s)": [2.71], "H8–Hf(s)": [2.33], "C24–Hf(s)": [2.38], "C26–Hf(s)": [2.47, 2.78], "O32–Hf(s)": [2.27], "N34–Hf(s)": [2.05]}, "own_bonds_Å": {"Hf1–C6": 2.6, "C2–C6": 1.5, "Hf1–C7": 2.46, "C6–C7": 1.44, "Hf1–C9": 2.54, "C7–C9": 1.43, "Hf1–C11": 2.63, "C9–C11": 1.41, "Hf1–C13": 2.68, "C6–C13": 1.41, "C11–C13": 1.42, "C15–C19": 1.5, "C19–C20": 1.38, "Hf1–C22": 2.37, "C20–C22": 1.47, "Hf1–C24": 2.59, "C22–C24": 1.51, "C19–C26": 1.47, "C24–C26": 1.56, "Hf1–O32": 2.7, "C28–O32": 1.45, "Hf1–N34": 2.09}, "bader_charge_e": -1.39, "bader_charges_e": {"Hf1": 1.92, "C2": 0.03, "C6": -0.12, "C7": -0.35, "C9": -0.12, "C11": -0.14, "C13": -0.1, "C15": 0.01, "C19": -0.05, "C20": -0.14, "C22": -0.3, "C24": -0.5, "C26": -0.34, "C28": 0.42, "O32": -1.17, "N34": -1.43}, "work_function_eV": {"clean": 2.87, "with_it": 2.73}, "d_band_centre_of_the_bonded_atoms_when_clean_eV": 1.44, "largest_move_of_a_slab_atom_Å": 0.31, "wavenumbers_cm-1": "57 62 63 74 81 100 107 120 131 143 153 166 172 177 185 191 198 207 240 255 261 275 290 315 325 334 372 407 479 489 497 540 553 587 595 602 629 685 700 731 737 765 780 810 822 839 862 884 888 893 910 938 949 966 967 971 997 1005 1009 1032 1049 1067 1097 1099 1130 1174 1201 1210 1228 1234 1295 1334 1349 1359 1377 1381 1388 1396 1400 1412 1430 1431 1436 1443 1481 1513 2736 2774 2845 2903 2914 2919 2935 2947 2951 2991 2991 2993 2998 3039 3047 3120 3134 3142 3418", "poses_and_their_eV_above_it_on_the_structures_mesh": [["Hf to 4 Hf and 1 N; C to 1 Hf (×2); H to 1 Hf; C to 2 Hf; O to 1 Hf; N to 1 Hf", 0.0], ["Hf to 4 Hf and 1 N; C to 1 Hf (×2); H to 1 Hf; O to 1 Hf; N to 1 Hf", 0.08], ["Hf to 4 Hf and 1 N; C to 1 Hf; O to 1 Hf; N to 2 Hf", 0.37]], "structure_Å": "Hf1 0.00 0.00 2.40; C2 0.67 -3.45 3.50; H3 1.56 -3.28 4.12; H4 0.20 -4.38 3.85; H5 1.02 -3.63 2.46; C6 -0.29 -2.31 3.56; C7 -1.35 -2.04 2.62; H8 -1.70 -2.79 1.89; C9 -2.18 -1.02 3.19; H10 -3.07 -0.61 2.71; C11 -1.60 -0.61 4.40; H12 -1.96 0.19 5.05; C13 -0.46 -1.41 4.64; H14 0.18 -1.35 5.51; C15 5.34 1.71 3.19; H16 5.39 2.22 4.16; H17 5.44 2.49 2.41; H18 6.24 1.08 3.07; C19 4.09 0.89 3.07; C20 3.00 1.04 3.89; H21 2.97 1.77 4.71; C22 1.99 0.00 3.69; H23 1.82 -0.58 4.61; C24 2.48 -0.75 2.47; H25 2.43 -1.85 2.56; C26 3.92 -0.26 2.17; H27 4.68 -1.06 2.37; C28 0.78 3.45 2.97; H29 0.84 3.19 4.03; H30 1.36 4.36 2.76; H31 -0.28 3.56 2.68; O32 1.30 2.35 2.19; H33 2.16 2.02 2.63; N34 -1.46 1.48 2.18; H35 -2.14 1.68 2.93; Hf(s) -1.85 1.53 0.17; Hf(s) -1.06 -1.68 -0.05; Hf(s) 2.14 -0.83 0.11; Hf(s) 1.28 2.31 -0.09; N(s) 0.12 0.33 0.07; Hf(s) 5.11 -0.07 0.01"}, "doubts": ["Some of these results are doubtful; see the notes after them."], "notes_on_the_results": {"doubts": ["It has a pose 0.30 eV lower in rev-vdW-DF2 that counts as broken, though its Hf–O distance is only 2.98 Å, so its energy depends on where a bond is taken to end.", "In DFT 2 of its 5 starts didn't stay whole, and the lowest of those became Hf(CH3O)(MeCp)2(NH)* + H*, so this minimum may be a high and short-lived one, whose energy is no guide to how strongly the face binds it."]}, "run_times": ["a search for a fragment's poses with the learned potential PET-MAD (155 atoms): 1,413 s on 16 vCPUs (Intel Xeon).", "relaxations with a learned potential, and not DFT (155 atoms): 61 s on one shared H100.", "rev-vdW-DF2 relaxation of a slab, 6 runs (120 to 155 atoms): 125 to 3,866 s each on 16 vCPUs (AMD EPYC).", "a run of the DFT code that needed more memory, 3 runs (120 to 155 atoms): 345 to 1,237 s each on 16 vCPUs (AMD EPYC, Intel Xeon).", "rev-vdW-DF2 single point on a slab, with a search for lower electronic states, 3 runs (120 to 155 atoms): 822 to 1,478 s each on 32 vCPUs (Intel Xeon).", "r²SCAN+rVV10 single point on a slab, with a search for lower electronic states, 2 runs (120 to 155 atoms): 994 to 1,099 s each on 16 vCPUs (Intel Xeon).", "optB88-vdW single point on a slab, with a search for lower electronic states, 2 runs (120 to 155 atoms): 271 to 323 s each on 16 vCPUs (AMD EPYC, Intel Xeon).", "RPBE single point on a slab, with a search for lower electronic states, 2 runs (120 to 155 atoms): 226 to 984 s each on 16 vCPUs (Intel Xeon).", "rev-vdW-DF2 single point on a slab, with a search for lower electronic states (120 atoms): 122 s on 16 vCPUs (AMD EPYC).", "rev-vdW-DF2 force constants of an adsorbate by finite differences in the DFT code, 6 runs (155 atoms): 1,535 to 3,267 s each on 16 vCPUs (AMD EPYC, Intel Xeon)."]}